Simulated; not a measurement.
{"series": "La in place of the oxide's cation, in a stack of orthorhombic Hf₀.₅Zr₀.₅O₂ between W(001) electrodes, by its depth", "what_changes": "its depth", "about": "These values are gathered from the members' own records, and the series may have further members that aren't given here. A pair of members is compared in the methods that have both. The methods disagree on it if two put it in opposite orders, each by more than any stated margin, and it's otherwise too close to tell if one is within that margin. Signs are counted likewise. A percentage is null where the mean size is within the margin. Agreement between methods doesn't show that they're right.", "quantities": [{"quantity": "the formation energy at the electrode's Fermi level, with atoms from their elements, in eV", "methods_and_checks": ["Plane-wave PAW DFT, with waves that fade out about a cutoff of 510 eV and end at 561, a shifted 2×2×1 k-mesh and 0.2 eV of Gaussian smearing, extrapolated to none. The meta-GGA r²SCAN relaxed all the atoms, and so did the screened hybrid HSE06 for a defect that was put over 3.5 Å into the oxide. The other values, with the meta-GGA LAK's and the GGA PBEsol's, are single points on r²SCAN's structures. Each functional's last run had a search for lower electronic states, and a free spin unless a note says otherwise. A hybrid gives the oxide the widest gap of these, and is the least suited to the metal. Against 10 measured barriers for electrons, in stacks with stoichiometric interfaces, HSE06 was 1.34 eV off on average (42% of their size), mostly too low. That failed our check, as it did no better between like cases than predicting no change. Against 8 measured barriers for electrons, in stacks with oxidised interfaces, HSE06 was 0.80 eV off on average (25% of their size), mostly too low. That failed our check, as it did no better between like cases than predicting no change. A defect's shift of the barrier had the measured sign in 9 of 9 cases in HSE06, as a median over sites, though 7 of those medians were under 0.1 eV. No formation energy or size of a shift was checked. The cell is neutral, so any charge on the defect comes from the electrodes, whose Fermi level sets it. Every value is for this cell's 7.5 × 10¹³ defects per cm², with no correction to a lone defect. Inside the oxide that density favours smaller charges, lowers a positive defect's levels and raises a negative one's. No value has vibrations or temperature. At interface 2 the electrode has drawn O outwards, so that the oxide's outer layers there are rebuilt and have O vacancies of their own."], "members": [{"member": "2.4 Å from the electrode's outer plane at interface 1, where Hf92 had six O", "note": "In r²SCAN O83 has left its site, 1.6 Å from the electrode's outer plane at interface 1, for a place 1.9 Å away and 1.8 Å from the electrode's outer plane at interface 1. So the values are of the defect together with that rearrangement. In PBEsol the oxide's inner atoms hold a little charge at the Fermi level, in the tails of the electrode's states or in states of their own.", "HSE06": -0.65, "LAK": -0.4, "r²SCAN": -0.72, "PBEsol": -0.84}, {"member": "8.1 Å from the electrode's outer plane at interface 2, in the orthorhombic Hf₀.₅Zr₀.₅O₂, where Zr182 had seven O", "note": "Its charge state is −1 in HSE06, LAK and r²SCAN.", "HSE06": 0.24, "LAK": 0.55, "r²SCAN": 0.22}], "agreement": {"margin": 0.05, "all methods": {"on_each_member's_sign": {"agree": 2, "disagree": 0}, "on_each_pair's_order": {"agree": 1, "disagree": 0}}, "LAK against HSE06": {"on_each_member's_sign": {"agree": 2, "disagree": 0}, "on_each_pair's_order": {"agree": 1, "disagree": 0}, "mean_difference": 0.28, "mean_absolute_difference_as_percent_of_the_mean_size": 62.9, "mean_absolute_difference_in_changes_between_members_as_percent_of_their_mean_size": 6.7}, "r²SCAN against HSE06": {"on_each_member's_sign": {"agree": 2, "disagree": 0}, "on_each_pair's_order": {"agree": 1, "disagree": 0}, "mean_difference": -0.045, "mean_absolute_difference_as_percent_of_the_mean_size": 10.1, "mean_absolute_difference_in_changes_between_members_as_percent_of_their_mean_size": 5.6}}}]}